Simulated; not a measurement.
{"formula": "NbO2I", "space_group": "Pnma", "property": "large polarons", "method": {"name": "r²SCAN+rVV10, by Fröhlich's model and Feynman's solution of it, from the band masses, the Born charges and the vibrations at Γ, with the response to a field in r²SCAN", "program": "dft", "known_error": "In our tests on six simple semiconductors and halides, the electrons' coupling lay within 20% of the value that follows from measurements in five (listed by Devreese, arXiv:cond-mat/0004497) and was half of it in CuCl (whose measured phonon we took from memory), and holes, edges of d or f bands and compounds of Pb, Bi or Po weren't tested."}, "notes": ["Spin–orbit coupling is left out. Where an edge is made of the levels of I, other than s levels, it can change that carrier's mass severalfold, and the other values change with the mass.", "Masses are in electron masses, at the polar phonons' energy from each band edge, and α is the Fröhlich coupling. The model leaves out short-range forces, which can trap a carrier whatever its α.", "Here k is in the reciprocal vectors of the cell that is given.", "The remaining notes are on the crystal's structure and ground state.", "The gap in r²SCAN+rVV10 is typically 20 to 30% too narrow, by our tests."], "caution": "Some of these results are doubtful; see the notes after them.", "structure": {"cell": {"a": 20.953, "b": 3.763, "c": 3.917}, "sites": [["Nb", "4c", 0.0662, 0.25, 0.0473], ["O", "4c", 0.0723, 0.25, 0.5041], ["O", "4c", 0.4679, 0.25, 0.4948], ["I", "4c", 0.3251, 0.25, 0.4984]], "relaxed_in": "r²SCAN+rVV10", "starting_structure": "a calculated one from the Materials Project"}, "values": {"electron_frohlich_coupling": 1.3, "electron_polaron_binding_meV": 72, "electron_polaron_mass_m_e": 1.1, "hole_frohlich_coupling": 1.44, "hole_polaron_binding_meV": 78, "hole_polaron_mass_m_e": 1.4, "mean_longitudinal_polar_phonon_meV": 56}, "ground_state": {"method": "r²SCAN+rVV10", "program": "dft", "energy_above_hull_meV_per_atom": 0, "magnetic_order": "none"}, "notes_on_the_results": {"notes": ["ε∞ is 6.34 and ε₀ is 14.3, and 1/ε∞ − 1/ε₀, as a mean over directions, is 0.0845. The longitudinal polar modes that screen most lie between 13 and 101 meV. One mean stands for them only roughly.", "Electrons, at Γ: the conductivity mass is 0.83, and α uses ⟨√m⟩² = 0.91. Summed over the polar modes, α is 1.30, and with a mean phonon of 54 meV the length √(ħ/2mω) is 8.8 Å. The polaron is bound by 71.9 meV, and its mass is 1.1. With the band's anisotropy, the coupling adds to the polaron's mass, to first order, as α = 1.56 would in a round band. By direction and band, the masses run from about 0.44 to 2.9 or more, so one mass stands for them only roughly.", "Holes, at a point near k = (0, 0.4, 0): the conductivity mass is 0.99, and α uses ⟨√m⟩² = 1.1. Summed over the polar modes, α is 1.44, and with a mean phonon of 53 meV the length √(ħ/2mω) is 8.2 Å. The polaron is bound by 78.3 meV, and its mass is 1.4. With the band's anisotropy, the coupling adds to the polaron's mass, to first order, as α = 1.77 would in a round band. By direction and band, the masses run from about 0.43 to 2.8 or more, so one mass stands for them only roughly.", "Each band within 0.12 eV of an edge is calculated out to 0.4 Å⁻¹ from it, and interpolated smoothly between the calculated directions. The conductivity mass is from the carriers' mean squared speed in those bands, by Boltzmann's weights. Their kT is set to two fifths of the phonons' energy, so that a parabolic band's current would be carried at that energy.", "For the coupling and the range of masses, a band is taken as a parabola in each direction, which understates α and the polaron's mass where it flattens further out. Where it doesn't reach the phonons' energy, the parabola is fitted where it comes nearest to that, and is rough. In the coupling, a split-off band counts by its Boltzmann factor at 300 K, or is left out if it's over 0.04 eV away and flat in some direction. A polaron's mass is the conductivity mass times the factor that Feynman's whole solution gives for the ellipsoid that best fits its band.", "The lowest vibration at Γ, at 18 cm⁻¹, is too near zero to tell whether the crystal would distort.", "With so narrow a calculated gap, ε∞ and a light band's mass can be far off, and the polarons' values with them."]}, "run_times": {"this_property": ["r²SCAN+rVV10 finite-difference Γ-point phonons with their ground state (16 atoms, 64 k-points): 2.3 min on 16 vCPUs (Intel Xeon).", "r²SCAN DFPT permittivity and Born charges with their ground state (16 atoms, 64 k-points, further k-points of its own for the field's response): 74 s on 16 vCPUs (AMD EPYC).", "r²SCAN+rVV10 single point with band energies, 2 runs (16 atoms, 30 k-points): 16 s (bands at 56 k-points) and 21 s (bands at 98 k-points) on 16 vCPUs (Intel Xeon).", "r²SCAN+rVV10 single point with band energies, 3 runs (16 atoms, 30 k-points): from 11 s (bands at 5 k-points) to 35 s (bands at 14 k-points) on 4 vCPUs (Intel Xeon), summing to 70 s.", "Together these used 71 vCPU-minutes."]}}